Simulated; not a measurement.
{"formula": "Pb2NbO2(SeO3)2Cl", "space_group": "P2_1", "property": "relaxed structure and ground state", "method": {"name": "vdW-DF3-opt2", "program": "VASP 6.6.1", "in_general": "The crystal is relaxed with density functional theory in VASP, a plane-wave PAW code, using vdW-DF3-opt2, a nonlocal van der Waals functional, with spin. DFT starts from a learned potential's guess (PET-MAD or PET-OMat) where that lies near the starting structure, and from the starting structure too where the guess goes far. A few collinear magnetic orders are tried wherever a moment survives, and the relaxation keeps the starting symmetry unless such an order lowers it. All this is at 0 K, for perfectly ordered crystals, without zero-point energy, spin–orbit coupling or a Hubbard U. VASP gives the energies, forces and stresses, and our own optimiser moves the atoms and the cell, with the stress corrected for the finite cutoff.", "caveats": ["Spin–orbit coupling, which is left out, may narrow this gap. In our tests on 186 insulators with lead, pooled over methods from PBE and r²SCAN to hybrids and G₀W₀, it took 0.3 eV off the gap in the median, and up to 1.4."]}, "values": {"volume_Å3_per_atom": 16.42, "density_g_per_cm3": 5.99, "formation_energy_eV_per_atom": -1.574, "band_gap_eV": 2.4, "least_direct_gap_eV": 2.49, "magnetic_order": "none"}, "structure": {"cell": {"a": 8.479, "b": 5.432, "c": 10.717, "beta": 111.38}, "sites": [["Pb", "2a", 0.1846, 0, 0.2007], ["Pb", "2a", 0.3029, 0.4621, 0.5202], ["Nb", "2a", 0.3415, 0.4664, 0.9347], ["Se", "2a", 0.1206, 0.9639, 0.7977], ["Se", "2a", 0.4891, 0.4519, 0.2739], ["Cl", "2a", 0.1338, 0.9419, 0.4582], ["O", "2a", 0.0893, 0.4087, 0.2682], ["O", "2a", 0.1199, 0.2435, 0.8807], ["O", "2a", 0.1769, 0.7559, 0.9351], ["O", "2a", 0.3191, 0.3823, 0.128], ["O", "2a", 0.3288, 0.5422, 0.7685], ["O", "2a", 0.4219, 0.7117, 0.3327], ["O", "2a", 0.4406, 0.2311, 0.3736], ["O", "2a", 0.4641, 0.1531, 0.9553]], "relaxed_in": "vdW-DF3-opt2", "starting_structure": "a measured one from the Crystallography Open Database", "before_relaxation": {"space_group": "P2_1", "cell": {"a": 8.511, "b": 5.415, "c": 10.73, "beta": 111.75}, "sites": [["Pb", "2a", 0.1832, 0, 0.1984], ["Pb", "2a", 0.3039, 0.458, 0.5168], ["Nb", "2a", 0.341, 0.4547, 0.9334], ["Se", "2a", 0.1165, 0.9561, 0.7982], ["Se", "2a", 0.4852, 0.449, 0.2735], ["Cl", "2a", 0.1339, 0.9346, 0.4528], ["O", "2a", 0.0914, 0.4043, 0.267], ["O", "2a", 0.1236, 0.2253, 0.8846], ["O", "2a", 0.174, 0.7423, 0.9293], ["O", "2a", 0.3194, 0.3875, 0.1291], ["O", "2a", 0.3281, 0.5164, 0.7678], ["O", "2a", 0.4209, 0.701, 0.3358], ["O", "2a", 0.44, 0.2256, 0.3682], ["O", "2a", 0.4679, 0.1475, 0.9633]]}}, "measured": ["Measured at an unlisted temperature: a = 8.511 Å, b = 5.415 Å, c = 10.730 Å and β = 111.75° (Cao et al., Chemical Communications, 2013; COD 7109946). The relaxed volume is 0.1% larger. In the measured cell, the relaxed fractional coordinates put every atom within 0.10 Å of its measured place."], "notes_on_the_results": {"notes": ["Relaxed Pb₂NbO₂(SeO₃)₂Cl: space group P2_1, 28 atoms in the primitive cell, 16.42 Å³ per atom, 5.99 g/cm³", "Neighbours: Pb1 has 5 O at 2.53 to 2.78 Å and 1 Cl at 2.96 Å [2 more O at 3.12 to 3.19 Å]. Pb2 has 6 O at 2.52 to 2.89 Å and 2 Cl at 2.93 and 3.13 Å. Nb has 6 O at 1.79 to 2.20 Å [NbO₆ octahedron, uneven bonds, angles 77 to 102°]. Se1 and Se2 have 3 O at 1.69 to 1.78 Å [SeO₃ trigonal pyramid]. Cl has 3 Pb (1 at 2.93, 1 at 2.96 and 1 at 3.13 Å). O1 has 1 Se at 1.69 Å and 2 Pb at 2.56 and 2.66 Å. O2 and O4 have 1 Se at 1.74 to 1.76 Å, 1 Nb at 2.13 to 2.20 Å (Se–O–Nb 118°) and 1 Pb at 2.62 to 2.78 Å. O3 has 1 Se at 1.78 Å and 1 Nb at 2.10 Å (Se–O–Nb 117°). O5 has 1 Nb at 1.79 Å and 1 Pb at 2.63 Å (Nb–O–Pb 157°). O6 and O7 have 1 Se at 1.73 to 1.75 Å and 3 Pb at 2.52 to 2.89 Å. O8 has 2 Nb at 1.93 and 1.96 Å (145° apart). The shortest Pb–Se distance is 3.44 Å and Nb–Nb 3.72 Å.", "Formation energy: −1.574 eV per atom, from fcc Pb (space group Fm-3m), bcc Nb (space group Im-3m), trigonal Se (space group P3_121), Cl₂ molecules and O₂ molecules.", "Magnetism: no moments survive from a start with parallel spins.", "Band gap (vdW-DF3-opt2): 2.40 eV, indirect, from a point near k = (0.09, 0.42, −0.49) to Γ. The least direct gap is 2.49 eV, at the zone-boundary point k = (0, 0, 0.5). Spin–orbit coupling, which is left out, may narrow this gap. In our tests on 186 insulators with lead, pooled over methods from PBE and r²SCAN to hybrids and G₀W₀, it took 0.3 eV off the gap in the median, and up to 1.4. Here k is in the reciprocal axes of the conventional cell."]}, "run_times": {"this_calculation": ["The learned potential PET-MAD, first guess at the structure, which DFT may not use (28 atoms): 14 s on 4 vCPUs (AMD EPYC).", "VASP, vdW-DF3-opt2 single point (28 atoms, 12 k-points, spin-polarised, light settings): 2.7 min on 32 vCPUs (AMD EPYC).", "The learned potential PET-OMat, finite-difference Hessian to precondition DFT's relaxation, 2 runs (28 atoms): 12 to 14 s each on 4 vCPUs (AMD EPYC).", "VASP, vdW-DF3-opt2 relaxation, 2 runs (28 atoms): 11 min (50 k-points, 3 steps) and 17 min (12 k-points, 9 steps) on 32 vCPUs (AMD EPYC).", "VASP, vdW-DF3-opt2 single point with band energies (28 atoms, 24 k-points, bands at 98 k-points): 13 min on 32 vCPUs (AMD EPYC).", "Together these used 23 vCPU-hours."]}}